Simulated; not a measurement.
{"formula": "NiTiSnS3", "space_group": "P2_1/m", "property": "band gap", "method": {"name": "HSE06, without phonons or spin–orbit coupling, but for the values that name the coupling", "program": "dft", "known_error": "In our tests on eight compounds of Cr, Fe, Co or Ni without moments, HSE06's gap was always wider than the measured one, by 0.5 to 2.3 eV, about as much as it lay above plain r²SCAN's."}, "notes": ["HSE06's band edges were sought on its k-mesh, at points where the ground state's bands lie at or near their edges, and where its own levels pointed to a narrower gap. So a place that symmetry doesn't fix is usually taken from those bands, and is only rough.", "The change that spin–orbit coupling makes to the gap is from HSE06 made self-consistent with it.", "Coordinates of k are in the reciprocal axes of the conventional cell."], "values": {"band_gap_eV": 0.55, "gap_type": "indirect", "valence_top_at": "Γ", "conduction_bottom_at": "near k = (0.13, 0, −0.31)", "least_direct_gap_eV": 0.58, "least_direct_gap_at": "near k = (0.12, 0, −0.26)", "band_gap_with_spin_orbit_eV": 0.55, "least_direct_gap_with_spin_orbit_eV": 0.58}, "structure": {"cell": {"a": 7.473, "b": 3.529, "c": 9.169, "beta": 109.51}, "sites": [["Ni", "2e", 0.0557, 0.25, 0.1178], ["Ti", "2e", 0.6799, 0.25, 0.6569], ["Sn", "2e", 0.1988, 0.25, 0.8214], ["S", "2e", 0.0987, 0.25, 0.3667], ["S", "2e", 0.554, 0.25, 0.366], ["S", "2e", 0.7579, 0.25, 0.9308]], "relaxed_in": "r²SCAN", "starting_structure": "a calculated one from the Alexandria database"}, "ground_state": {"method": "r²SCAN", "program": "dft", "energy_above_hull_meV_per_atom": 96, "band_gap_eV": 0.09, "band_gap_with_spin_orbit_eV": 0.09, "magnetic_order": "none"}, "notes_on_the_results": {"notes": ["At their nearest, the two edges' k-points lie 0.22 Å⁻¹ apart.", "The coupling changes the ground state's gap by at most a third, and on average narrows its direct gaps by under a third of the least one, so the bands are taken not to be inverted by it."]}, "run_times": {"this_property": ["HSE06 single point with band energies, 8 runs (12 atoms): from 13 s (30 k-points, bands at 9 k-points) to 76 s (70 k-points, bands at 9 k-points) on 16 vCPUs, summing to 4.5 min.", "HSE06 single point, 3 runs (12 atoms): from 9 s (30 k-points) to 32 s (48 k-points) on 16 vCPUs, summing to 55 s.", "HSE06+SOC single point with band energies, 3 runs (12 atoms, 48 k-points): from 2.8 min (bands at 2 k-points) to 4.8 min (bands at 11 k-points) on 32 vCPUs (Intel Xeon), summing to 11 min.", "Together these used 7.2 vCPU-hours."]}}